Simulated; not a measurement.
{"formula": "ZnMn11O16", "space_group": "C222", "property": "a calculation that gave no result", "of": {"calculation": "magnetocrystalline anisotropy", "settings": {"functional": "r2SCAN", "self-consistent": false}}, "method": {"name": "magnetocrystalline anisotropy, for the crystal as relaxed in r²SCAN+U (U = 1.7 eV on Mn)", "program": "dft"}, "notes": ["The remaining notes are on the crystal's structure and ground state.", "In our tests on oxides, the gap in r²SCAN with a U missed measured ones by 0.5 eV on average, and was about as often too wide as too narrow.", "r²SCAN+U can choose the wrong magnetic order, or give one to a crystal that really has none."], "caution": "The crystal's structure or ground state is in some doubt; see the notes after the results.", "structure": {"cell": {"a": 8.116, "b": 9.427, "c": 8.193}, "sites": [["Zn", "2a", 0, 0, 0], ["Mn", "2c", 0.5, 0, 0.5], ["Mn", "4k", 0.25, 0.25, 0.7502], ["Mn", "8l", 0.1239, 0.1241, 0.3731], ["Mn", "8l", 0.1264, 0.3757, 0.1234], ["O", "8l", 0.1107, 0.3832, 0.8884], ["O", "8l", 0.1123, 0.117, 0.6097], ["O", "8l", 0.1355, 0.1291, 0.1356], ["O", "8l", 0.1393, 0.3669, 0.359]], "relaxed_in": "r²SCAN+U (U = 1.7 eV on Mn)", "starting_structure": "a calculated one from the Materials Project"}, "ground_state": {"method": "r²SCAN+U", "program": "dft", "energy_above_hull_meV_per_atom": 0, "magnetic_order": "ferrimagnetic", "kind_of_order_is_decided_in_this_method": false}, "notes_on_the_results": {"notes": ["The anisotropy is not settled, since the spins' response to spin–orbit coupling comes out unstable. An unstable response may be the method's fault, or the calculated collinear order may be no minimum.", "The remaining notes are on the crystal's structure and ground state.", "The magnetic order is undecided, since the lowest states are too close to rank with confidence.", "The gap depends on the order: in r²SCAN+U and on the same k-points, another state, with opposed spins and no net moment, has a gap that is 0.22 eV wider.", "In its magnetic order, a distortion shifts atoms by up to 0.02 Å, which is averaged out in the structure that is given."]}, "run_times": {"this_calculation": ["r²SCAN single point with force-theorem magnetic anisotropy, stopped by an error, 3 runs (28 atoms, 32 k-points, spin-polarised): 89 s to 2.4 min each on 16 vCPUs (AMD EPYC), summing to 5.3 min."]}}